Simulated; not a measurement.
{"formula": "EuPu2H8", "space_group": "Immm", "property": "relaxed structure and formation energy", "method": {"name": "r²SCAN", "program": "dft", "known_error": "On compounds of Pa to Cm in our tests, with or without rVV10, it missed over 50 measured formation enthalpies by 0.07 to 0.08 eV per atom and 147 volumes by 2.2% on average."}, "notes": ["A learned potential took the relaxation's first steps, and DFT finished it. No distortion of lower symmetry was looked for, except any that an order of spins or orbitals brings, so the crystal may be unstable against one.", "The values with spin–orbit coupling rest on a further run, with no atom moved and the spins started along c. All the others leave it out. With Pa to Cm we haven't tested the coupling's effect on the formation energy against measurement, and it can differ much between functionals and between programs.", "The hull is built from a list of measured and predicted phases of these elements, in the same method. Most of those were relaxed by a learned potential and then loosely by DFT, which in a few left the potential's cell as it was.", "In our tests the cohesive energies of Th to Cm missed by up to 1 eV per atom.", "The density takes Pu's mass number as 244.", "The formation energy leaves out zero-point energy, which matters with so much hydrogen.", "A label such as H1 counts that element's sites, in the structure's order.", "Our list of phases has no other structure of this formula, so none was compared.", "r²SCAN can make the volume of a compound of divalent Eu 5% too small.", "A partly filled 5f shell has several states in r²SCAN, and a calculation can end in one that is up to 0.1 eV per atom above the lowest, with another gap and another ranking of the magnetic orders. In our tests, r²SCAN's volumes for metals with moments on plutonium ran from 6% too small to 10% too large.", "The moments on plutonium are the spins alone, without the orbital moment, which opposes the spin and is usually as large or larger. The real moments on plutonium, and their order, may be quite different, and in many such metals they vanish. With five 5f electrons plutonium's real moment is about 1 μB at most, and with six it is zero, so a larger spin here doesn't mean a larger real moment.", "Plutonium has no stable isotope, so this crystal is radioactive.", "r²SCAN can give a metal moments that are too large, or that the real one lacks, and can choose the wrong order."], "caution": "Some of these results are doubtful; see the notes after them.", "values": {"formation_energy_eV_per_atom": -0.615, "energy_above_hull_meV_per_atom": 1, "cohesive_energy_eV_per_atom": 3.1, "band_gap_eV": 0.0, "states_at_fermi_level_per_eV_per_atom": 0.37, "unenhanced_sommerfeld_coefficient_mJ_per_K2_per_mol_of_atoms": 0.88, "density_g_per_cm3": 9.29, "volume_Å3_per_atom": 10.53, "magnetic_order": "ferromagnetic", "kind_of_order_is_decided_in_this_method": false, "net_moment_μB_per_formula_unit": 17.0, "formation_energy_with_spin_orbit_eV_per_atom": -0.612, "band_gap_with_spin_orbit_eV": 0.0, "states_at_fermi_level_with_spin_orbit_per_eV_per_atom": 0.43, "dimensions_of_bonding": 3, "is_polar": false, "nearest_neighbours_Å": {"H–H": 2.25, "Pu–H": 2.27, "Eu–H": 2.33}, "neighbours": {"Eu": "12 H (4 at 2.33, 4 at 2.44 and 4 at 2.76 Å), 2 Pu at 3.68 Å and 2 Eu at 3.81 Å [distorted EuH₁₂ cuboctahedron]", "Pu": "12 H at 2.27 to 2.66 Å, 4 Pu at 3.66 Å and 1 Eu at 3.68 Å [distorted PuH₁₂ anticuboctahedron]", "H1": "1 H at 2.26 Å, 2 Pu at 2.33 Å and 2 Eu at 2.44 Å", "H2": "2 H at 2.25 Å (65° apart), 4 Pu (2 at 2.54 and 2 at 2.66 Å) and 2 Eu at 2.76 Å", "H3": "1 H at 2.25 Å, 3 Pu (2 at 2.27 and 1 at 2.35 Å) and 1 Eu at 2.33 Å"}, "lowest_mixture_of_other_formulas": [{"formula": "PuH3", "space_group": "P6_3/mmc", "share_of_atoms": 0.727, "formation_energy_eV_per_atom": -0.592, "structure_is_from": "the Materials Project"}, {"formula": "EuH2", "space_group": "Pnma", "share_of_atoms": 0.273, "formation_energy_eV_per_atom": -0.683, "structure_is_from": "the Materials Project"}], "energy_above_that_mixture_meV_per_atom": 1}, "structure": {"cell": {"a": 3.813, "b": 5.314, "c": 11.437}, "sites": [["Eu", "2a", 0, 0, 0], ["Pu", "4i", 0, 0, 0.3217], ["H", "4h", 0, 0.2123, 0.5], ["H", "4j", 0.5, 0, 0.1743], ["H", "8l", 0, 0.272, 0.1595]], "relaxed_in": "r²SCAN", "before_relaxation": {"source": "a guess, made by putting other elements into another crystal's structure, and relaxing or resizing it with learned potentials", "space_group": "Immm", "cell": {"a": 3.814, "b": 5.191, "c": 11.502}, "sites": [["Eu", "2a", 0, 0, 0], ["Pu", "4i", 0, 0, 0.3225], ["H", "4h", 0, 0.2144, 0.5], ["H", "4j", 0.5, 0, 0.1784], ["H", "8l", 0, 0.2681, 0.1607]]}}, "notes_on_the_results": {"notes": ["The states at the Fermi level are averaged over about 0.1 eV. Its bands overlap so little that this average may be what gives it most of them, so they and the Sommerfeld coefficient are only rough.", "Through its 12 H, Eu shares faces with 2 Eu and 10 Pu, and corners with 4 Pu. Through its 12 H, Pu shares faces with 5 Eu and 6 Pu, an edge with 1 Pu, and corners with 2 Eu and 2 Pu.", "The formation energy is relative to distorted bcc Eu (antiferromagnetic in r²SCAN), distorted δ-Pu (not its usual form, antiferromagnetic in r²SCAN, unlike the real metal) and H₂ molecules.", "The relaxed crystal is itself among the listed phases, one built by analogy with a form of CaPu₂H₈.", "The magnetic order is undecided, since the lowest states are too close to rank with confidence.", "It has no gap, as the valence and conduction bands overlap, by at least 0.07 eV. r²SCAN puts europium's filled 4f states too high, which often closes a gap, and then makes its magnetic order unreliable. In that functional the crystal's electrons nearly fill whole bands, so the real one may well be a semiconductor. DFT can miss strong correlation in the 5f bands of plutonium, so the real states at the Fermi level may be quite different."]}, "run_times": {"relaxation_and_ground_state": ["The learned potential PET-OMat, first guess at the structure, which DFT may not use (11 atoms): 12 s on 4 vCPUs (AMD EPYC).", "r²SCAN single point (11 atoms, 72 k-points, spin-polarised): 27 s on 4 vCPUs (Intel Xeon).", "r²SCAN single point, 20 runs (spin-polarised): from 16 s (11 atoms, 432 k-points, light settings) to 16 min (22 atoms, 432 k-points) on 16 vCPUs, summing to 37 min.", "r²SCAN relaxation, 2 runs (spin-polarised): 2.1 min (11 atoms, 320 k-points, 9 steps) and 7.0 min (22 atoms, 180 k-points, 14 steps) on 16 vCPUs (Intel Xeon).", "r²SCAN single point with band energies, 3 runs (11 atoms, 960 k-points, spin-polarised): from 56 s (bands at 17 k-points) to 95 s (bands at 327 k-points) on 16 vCPUs (Intel Xeon), summing to 3.8 min.", "r²SCAN single point with density of states (11 atoms, 243 k-points, 1,944-point k-mesh for the density of states, spin-polarised): 17 s on 16 vCPUs (AMD EPYC).", "r²SCAN+SOC single point with density of states (11 atoms, 243 k-points, 1,944-point k-mesh for the density of states): 93 s on 16 vCPUs (AMD EPYC).", "Together these used 14 vCPU-hours."]}}